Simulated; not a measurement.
{"step": "Mo(N(CH3)2)2* → Mo(CH3NCH2)(N(CH3)2)* + H*", "face": "Mo(321)", "about": "Part of a network of reactions for the thermal atomic layer deposition of Mo on itself. The slab was cut from the crystal at rev-vdW-DF2's lattice (a = 3.149 Å), and is 8.2 Å thick, with its lowest 45% of atoms held. It has narrow (110) terraces, between close-packed steps. In rev-vdW-DF2's tests of this slab with Cl, CO and an adatom, a finer k-mesh than the energies' moved an energy of adsorption by up to 0.02 eV (0.9%), a wider cell (where the site was the same) by 0.010 eV (0.5%), and more held layers by 0.007 eV (0.4%), where the percentages are of those energies' mean size.", "method": "Plane-wave PAW DFT in our DFT code. rev-vdW-DF2 made the structures and vibrations, from starts that learned potentials proposed, and r²SCAN+rVV10, optB88-vdW and RPBE are single points on those structures. optB88-vdW is close kin to rev-vdW-DF2, so their agreement shows little, and RPBE has no dispersion, so it binds large fragments too weakly. A star marks what is adsorbed. Each fragment is alone in its cell on a clean face, where a film that grows is crowded and rough. Energies are electronic, with no zero-point energy unless they say so. The slab is Mo66, with its lowest 30 atoms held, in a cell of 1.11 nm² by 25 Å, with a dipole correction. Its k-mesh is 2×2 shifted for structures and 3×3 for energies, which are extrapolated from a Gaussian smearing of 0.2 eV. Each energy had a search for lower electronic states. rev-vdW-DF2's also tested for a magnet, and the other methods have spin only where it found one. Wavenumbers are with the slab held still, so by the reduced mass the stretch of a bond to one of its atoms is too low, by up to about half where that atom is much the lighter. Reactants and products are each at their lowest found, and apart, from runs that aren't among those timed here. Atoms count as bonded within 1.22 times the sum of their covalent radii plus 0.1 Å, and hollows of different stacking aren't told apart.", "search": "The learned potential PET-MAD began 18 scans and 40 guesses with the bonds half made, and refined the lowest, which it also tried at 24 other places. Another learned potential climbed from 32 copies of the lowest tops. DFT tried 3 of the lowest paths, and a lower one may exist. Moves between sites and conformers are taken to be faster than the step. One calculator jumped between all these structures, which is the likely cause of any warning on its trajectory's energy.", "known_errors": ["Against 15 barriers of small molecules on Ru, Rh, Ir and NiAl, derived from measurements (three are those of functionals that match molecular beams, one of them RPBE), the mean absolute error was 0.41 eV (46% of the mean size) in rev-vdW-DF2, 0.50 (55%) in r²SCAN+rVV10, 0.35 (39%) in optB88-vdW and 0.16 (18%) in RPBE. On average rev-vdW-DF2 put the 7 from the gas 0.56 eV (77%) too low, the 5 splittings on the surface 0.29 eV (31%) too low and the 3 recombinations 0.28 eV (22%) too high. In rev-vdW-DF2, 29 differences between them of over 0.2 eV (0.87 on average) were 58% off, and 86% had the right sign. So rev-vdW-DF2 missed our pass mark (0.2 eV and 25%, with differences under 50% off and 85% right in sign). RPBE met it. Trends between faces are barely tested. No measured case had a halogen, a precursor or a large ligand, or was on Mo or a silicide.", "In all 26 whole reactions that were checked against tabulated enthalpies (of metal halides, carbonyls and RuO₄), all four methods put the way from the gaseous precursor to the film too far uphill, by a mean 1.6 to 1.9 eV a molecule (47% to 57% of the mean size). Their spread doesn't show this error, and how it's shared among the steps is unknown.", "A random 162 steps were searched again on PET-MAD alone, about three times as hard and from another seed. In rev-vdW-DF2 its top was over 0.1 eV lower (about 14% of a typical barrier) in 24, and that much higher in 11. Only 10 of the lower ones were converged saddles that lead to the products, and those were at most 0.5 eV lower.", "As a test of the program alone, VASP made r²SCAN+rVV10 single points on the same structures for 1099 steps of smaller fragments without spin. Its barriers differed from our DFT code's by a mean 0.004 eV (0.6% of their mean size), and by at most 0.03."], "outcome": "The top is a saddle that was converged on DFT's forces, with a negative curvature along its mode. DFT relaxations from its two sides gave the structures before and after it. Those could stop at 0.05 eV/Å, so either may be a shelf and no true minimum.", "top_above_the_reactants_eV": {"rev-vdW-DF2": 0.52, "r²SCAN+rVV10": 0.59, "optB88-vdW": 0.57, "RPBE": 0.6, "range": "0.08 eV, 14% of their mean size (0.07 eV without RPBE)"}, "reaction_energy_eV": {"rev-vdW-DF2": -0.9, "r²SCAN+rVV10": -1.0, "optB88-vdW": -0.87, "RPBE": -0.9, "range": "0.13 eV, 14% of their mean size (0.13 eV without RPBE)", "signs": "agree"}, "rates": {"about": "By transition-state theory, at kT/h over the highest in free energy of the top and the two sides, with no tunnelling, diffusion or count of equivalent paths. Where two fragments meet, a constant is per site, and is to be multiplied by both coverages. The adsorbate's atoms vibrate harmonically on a rigid slab, with imaginary modes and those under 50 cm⁻¹ raised to that, which understates the entropy of what is loosely bound.", "°C": [200, 300, 400], "forward": {"rev-vdW-DF2_zero_point_change_to_the_top_eV": -0.12, "rev-vdW-DF2_prefactor_over_the_top_at_300_°C_per_s": "2.3e+12", "log10_rate_constant_per_s": {"rev-vdW-DF2": [8.0, 8.8, 9.4], "r²SCAN+rVV10": [7.4, 8.3, 8.9], "optB88-vdW": [7.5, 8.4, 9.0], "RPBE": [7.2, 8.2, 8.8], "range": [0.8, 0.6, 0.6], "range_without_RPBE": [0.6, 0.5, 0.5]}}, "backward": {"rev-vdW-DF2_zero_point_change_to_the_top_eV": 0.0, "rev-vdW-DF2_prefactor_over_the_top_at_300_°C_per_s": "9.2e+12", "log10_rate_constant_per_s": {"rev-vdW-DF2": [-2.2, 0.5, 2.3], "r²SCAN+rVV10": [-4.0, -1.0, 1.1], "optB88-vdW": [-2.4, 0.3, 2.2], "RPBE": [-3.0, -0.2, 1.8], "range": [1.8, 1.5, 1.2], "range_without_RPBE": [1.8, 1.5, 1.2]}}}, "in_rev-vdW-DF2": {"apart": {"Mo(N(CH3)2)2*": "Mo to 6 Mo; N to 1 Mo (×2)", "Mo(CH3NCH2)(N(CH3)2)*": "Mo to 6 Mo; C to 1 Mo; N to 2 Mo; N to 1 Mo", "H*": "H to 2 Mo"}, "along_the_path": {"before": {"eV_against_the_top_on_the_structures_mesh": -0.34, "parting_C16–H17_Å": 1.13, "bonded": "Mo to 6 Mo; N to 1 Mo (×2); C to 1 Mo"}, "top": {"eV_against_the_top_on_the_structures_mesh": 0.0, "parting_C16–H17_Å": 1.53, "bonded": "Mo to 6 Mo; N to 1 Mo (×2); C to 1 Mo; H to 1 Mo"}, "after": {"eV_against_the_top_on_the_structures_mesh": -0.8, "parting_C16–H17_Å": 2.7, "bonded": "Mo to 6 Mo; N to 1 Mo (×2); C to 1 Mo; H to 3 Mo"}}, "at_the_top": {"bonds_to_the_slab_Å": {"Mo1–Mo(s)": [2.49, 2.51, 2.85, 2.89, 3.12, 3.19], "N6–Mo(s)": [2.23], "N15–Mo(s)": [2.21], "C16–Mo(s)": [2.3], "H17–Mo(s)": [1.8]}, "own_bonds_Å": {"Mo1–N6": 2.13, "C2–N6": 1.47, "N6–C7": 1.47, "Mo1–N15": 2.13, "C11–N15": 1.48, "N15–C16": 1.42}, "bader_charge_e": -0.68, "bader_charges_e": {"Mo1": 0.56, "C2": 0.27, "N6": -1.11, "C7": 0.28, "C11": 0.3, "N15": -1.13, "C16": 0.22}, "work_function_eV": {"clean": 4.45, "with_it": 3.57}, "d_band_centre_of_the_bonded_atoms_when_clean_eV": -0.2, "largest_move_of_a_slab_atom_Å": 0.26, "wavenumbers_cm-1": "1000i 72 82 99 118 132 141 157 185 199 210 231 242 256 258 284 325 383 434 477 490 516 883 893 910 1003 1048 1050 1075 1092 1094 1104 1177 1180 1197 1359 1379 1381 1402 1405 1413 1419 1422 1427 1430 1719 2780 2831 2857 2882 2891 2924 2932 2951 2952 2994 3028", "structure_Å": "Mo1 0.00 0.00 0.88; C2 2.00 1.40 2.53; H3 1.30 2.19 2.23; H4 1.74 1.04 3.55; H5 3.02 1.86 2.58; N6 2.00 0.28 1.56; C7 2.82 -0.80 2.11; H8 2.86 -1.65 1.41; H9 3.86 -0.44 2.30; H10 2.41 -1.16 3.08; C11 -2.06 1.54 2.66; H12 -1.59 2.34 2.07; H13 -1.68 1.58 3.70; H14 -3.15 1.73 2.66; N15 -1.75 0.23 2.06; C16 -2.62 -0.83 2.45; H17 -3.38 -1.61 1.38; H18 -2.11 -1.74 2.80; H19 -3.45 -0.53 3.11; Mo(s) 1.39 -1.54 -1.45; Mo(s) -0.66 0.35 -1.50; Mo(s) 0.32 2.75 -0.71; Mo(s) 2.31 0.84 -0.57; Mo(s) -0.58 -2.29 0.01; Mo(s) -2.78 -0.39 0.20"}}, "run_times": ["a search for a fragment's poses with the learned potential PET-MAD (85 atoms): 560 s on 16 vCPUs (AMD EPYC).", "a search for a step's saddles with the learned potential PET-MAD (85 atoms): 760 s on 16 vCPUs (AMD EPYC).", "rev-vdW-DF2 search for a saddle and its ends in our DFT code, with the learned potential PET-MAD choosing the steps (85 atoms): 1,136 s on 16 vCPUs (Intel Xeon).", "rev-vdW-DF2 relaxation of a slab in our DFT code (66 atoms): 29 s on 16 vCPUs (AMD EPYC).", "rev-vdW-DF2 single point on a slab in our DFT code, with a search for lower electronic states, 3 runs (66 to 85 atoms): 16 to 551 s each on 16 vCPUs (AMD EPYC).", "r²SCAN+rVV10 single point on a slab in our DFT code, with a search for lower electronic states, 2 runs (66 to 85 atoms): 117 to 238 s each on 16 vCPUs (AMD EPYC).", "optB88-vdW single point on a slab in our DFT code, with a search for lower electronic states, 2 runs (66 to 85 atoms): 36 to 140 s each on 16 vCPUs (AMD EPYC, Intel Xeon).", "RPBE single point on a slab in our DFT code, with a search for lower electronic states, 2 runs (66 to 85 atoms): 34 to 58 s each on 16 vCPUs (AMD EPYC).", "searches for saddles and their ends with a learned potential, and not DFT (85 atoms): 28 s on one shared H100.", "rev-vdW-DF2 force constants of an adsorbate by finite differences in our DFT code, 4 runs (85 atoms): 440 to 997 s each on 16 vCPUs (AMD EPYC, Intel Xeon)."]}